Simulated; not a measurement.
{"title": "Diffusion of Sn through Hf, by vacancies", "series": ["Guests in Hf, on the host's site", "Sn in elemental metals, on the host's site"], "method": "Plane-wave PAW DFT in our DFT code, in a neutral periodic cell of the ideal crystal, of fixed size, at 0 K, with no zero-point energy or spin–orbit coupling. The learned potential PET-MAD-S 1.6 proposed starting structures, and gives none of the values. r²SCAN relaxed them with quicker settings: a 2×2×2 k-mesh, a smearing of 0.2 eV, coarser grids, larger cores for a host's late metals, and plane waves that fade out around 390 eV. r²SCAN's energies are single points at those structures, on a 5×5×5 mesh (interpolated from a coarser one) with that cutoff at 390 eV and a search for lower electronic and magnetic states, and are extrapolated from a smearing of 0.1 eV to none. PBEsol, RPBE and optB86b-vdW gave single points on the coarse mesh, with spin only where r²SCAN has moments and with those structures stretched to each one's own lattice, and take r²SCAN's correction for the mesh.", "search": "The potential found 7 forms and tried 25 paths between them. r²SCAN then made 8 relaxations, screened the saddles that could matter by single points, and made 11 climbing-image elastic bands, from bent starts. No saddle's vibrations were calculated. The search allows one vacancy, within 5.7 Å of the guest, and at most one host atom on a wrong site, so it leaves out clusters of vacancies. This is diffusion through the perfect lattice, while in a real film grain boundaries are often much faster.", "definitions": "The migration barrier is the highest saddle of the lowest path found on which the guest can travel without end, over the defect's lowest form. The pair has to travel as a whole, so the vacancy must also get round the guest, or leave it and come back. A binding energy is positive where the two attract. The activation energies are the highest saddle over the lone guest on its site, with and without the cost of making the vacancy, and hold at low temperature while few guests are paired. But where a vacancy costs less than the binding energy, most guests on these sites are paired in equilibrium, so the one with equilibrium vacancies counts from the pair, and equals the migration barrier. Clusters aren't allowed for. A guest that prefers another sort of site has to pay that difference too. A removed host atom joins the host. A relaxation volume is by how much the defect would swell the crystal at a fixed shape (which the bulk modulus also assumes), and directions are on the conventional cell's three axes.", "known_errors": "Against measurements, the main method's activation energies were 7% off on average (0.23 eV, and at worst 32% too low, for Pt in Pt) for self-diffusion in 9 metals, and 6% off on average (0.22 eV, and at worst 17% too high, for Al in Zr) for 14 solutes in Ni, W, Ti and Zr. Differences between guests in one host were off by 0.28 eV, which is 74% of their mean size, and 10 of the 11 over 0.3 eV had the right sign. That misses our mark for the differences. The barrier wasn't checked apart from the other terms. In tests, a final mesh 1.6 times as dense moved 9 barriers by 0.01 eV on average (0.4% of their size, and 0.03 eV at most), and 21 vacancies' formation energies by 0.03 eV on average (1.4% of their size, and 0.13 eV at most). Cells of twice the size moved 14 barriers by 0.09 eV on average (3.0% of their size, and 0.39 eV at most), and 12 vacancies' formation energies by 0.07 eV on average (2.3% of their size, and 0.29 eV at most). VASP in our DFT code's place moved 7 barriers by 0.01 eV on average (0.3% of their size, and 0.02 eV at most), and 4 vacancies' formation energies by 0.01 eV on average (0.3% of their size, and 0.02 eV at most). The search can miss a lower path or form. Of 53 routes that a test searched again, twice as hard and with other potentials, 4 ended with a saddle or a resting form over 0.1 eV lower, and 2 with one that much higher, by up to 23% of the barrier. Binding energies are less sure in proportion. The denser mesh moved 7 of them by 0.03 eV on average (9% of their size, and 0.06 eV at most), and the larger cells moved 10 by 0.04 eV (10%, and 0.14 eV at most).", "host": {"name": "Hf", "structure": "hexagonal close-packed", "space_group": "P6_3/mmc (194)", "r²SCAN lattice constants, Å": [3.199, 3.199, 5.047], "r²SCAN bulk modulus, GPa": 110, "supercell": "96 sites, at least 12.79 Å from their images"}, "values": {"migration barrier, eV": {"r²SCAN": 1.05, "PBEsol": 0.93, "RPBE": 0.96, "optB86b-vdW": 0.94}, "vacancy's formation energy, eV": {"r²SCAN": 2.52, "PBEsol": 2.35, "RPBE": 2.24, "optB86b-vdW": 2.32}, "activation energy with equilibrium vacancies, eV": {"r²SCAN": 3.39, "PBEsol": 3.17, "RPBE": 3.05, "optB86b-vdW": 3.13}, "binding energy of the lowest pair, eV": {"r²SCAN": 0.18, "PBEsol": 0.12, "RPBE": 0.15, "optB86b-vdW": 0.13}, "activation energy at a fixed concentration of vacancies, eV": {"r²SCAN": 0.87, "PBEsol": 0.81, "RPBE": 0.81, "optB86b-vdW": 0.81}, "r²SCAN binding energy of a pair 5.54 Å apart, partly with the quicker settings, eV": -0.04, "the path's highest hop that moves the guest": {"in which": "the guest moves 3.11 Å", "its top over the lowest pair, eV": {"r²SCAN": 0.9, "PBEsol": 0.86, "RPBE": 0.77, "optB86b-vdW": 0.8}}, "directions": "That barrier is for travel within the (0 0 1) plane or any equivalent. A vacancy that goes further than 5.7 Å from the guest wasn't tried, and might open more directions at that barrier.", "migration barrier in all three dimensions (an upper bound), eV": {"r²SCAN": 1.21, "PBEsol": 1.07, "RPBE": 0.99, "optB86b-vdW": 1.01}, "agreement": "r²SCAN, PBEsol, RPBE and optB86b-vdW put the migration barrier from 0.93 to 1.05 eV, a spread of 11% of r²SCAN's value."}, "rates": {"about": "Each is log₁₀ of a rate in s⁻¹, as ν exp(−E/kT) with that functional's energy. ν is 1.6 THz, the frequency in a sine-shaped well of the limiting hop's r²SCAN height, length and mass. That leaves out the entropy and the number of equivalent hops, which can add two or more decades, and an error of 0.1 eV is 0.75 decades at 400 °C.", "one pair's passages over the highest saddle": {"100 °C": {"r²SCAN": -2.0, "PBEsol": -0.4, "RPBE": -0.7, "optB86b-vdW": -0.5}, "400 °C": {"r²SCAN": 4.3, "PBEsol": 5.2, "RPBE": 5.0, "optB86b-vdW": 5.2}, "800 °C": {"r²SCAN": 7.3, "PBEsol": 7.8, "RPBE": 7.7, "optB86b-vdW": 7.8}}, "one guest atom's, with equilibrium vacancies": {"100 °C": {"r²SCAN": -33.6, "PBEsol": -30.5, "RPBE": -29.0, "optB86b-vdW": -30.0}, "400 °C": {"r²SCAN": -13.2, "PBEsol": -11.5, "RPBE": -10.6, "optB86b-vdW": -11.2}, "800 °C": {"r²SCAN": -3.7, "PBEsol": -2.7, "RPBE": -2.1, "optB86b-vdW": -2.5}}}, "the lowest form, in r²SCAN": {"form": "The guest is on a site of Hf, 0.05 Å from its centre. Empty site: Hf (3.1 Å from the guest).", "guest's nearest atoms' distances, Å": {"Hf": [3.08, 3.08, 3.11, 3.13, 3.13, 3.16, 3.16, 3.2, 3.2, 3.2, 3.2]}, "guest's moment, μB": 0.0, "relaxation volume, Å³": -9.8, "atoms around the guest (x y z from it, Å)": "Hf -1.55 -0.96 2.49; Hf 0.05 1.82 2.49; Hf 1.58 -0.91 -2.51; Hf 1.52 -2.73 0.02; Hf 3.13 0.05 0.02; Hf -1.61 -0.90 -2.57; Hf -0.02 1.84 -2.57; Hf -1.61 -2.77 -0.06; Hf 1.59 2.78 -0.06; Hf -1.63 2.76 -0.03; Hf -3.20 0.04 -0.03"}, "the highest saddle, in r²SCAN": {"on a hop in which": "an atom of Hf moves 3.19 Å", "that atom's nearest atoms' distances, Å": {"Hf": [2.8, 2.96, 2.96, 3.15, 3.15, 3.4, 3.4], "Sn": [3.1]}, "guest's nearest atoms' distances, Å": {"Hf": [3.08, 3.09, 3.1, 3.16, 3.16, 3.16, 3.16, 3.17, 3.17, 3.17, 3.19]}, "guest's moment, μB": 0.01, "relaxation volume, Å³": -10.0, "atoms around the guest (x y z from it, Å)": "Hf 1.62 2.62 0.00; Hf -1.45 -2.73 0.00; Hf 2.47 -1.87 0.00; Hf -0.05 1.85 -2.56; Hf -0.05 1.85 2.56; Hf 1.51 -0.89 -2.63; Hf 1.51 -0.89 2.63; Hf -1.63 2.72 0.00; Hf -1.65 -0.91 -2.56; Hf -1.65 -0.91 2.56; Hf -3.19 0.00 0.00"}, "path": {"about": "Energies here are r²SCAN's with the quicker settings, over form A, which is the lowest with the final ones. These hops can be repeated without end, and each round advances the guest by 2.77 Å along [1 2 0] on average.", "forms": {"A": {"energy, eV": 0.0, "form": "The guest is on a site of Hf, 0.05 Å from its centre. Empty site: Hf (3.1 Å from the guest)."}, "B": {"energy, eV": 0.03, "form": "The guest is on a site of Hf, 0.05 Å from its centre. Empty site: Hf (3.2 Å from the guest)."}}, "hops": [{"from": "B", "to": "B", "in which": "an atom of Hf moves 3.19 Å", "top, eV": 1.04}, {"from": "B", "to": "B", "in which": "the guest moves 3.11 Å", "top, eV": 0.91}, {"from": "B", "to": "B", "in which": "an atom of Hf moves 3.07 Å", "top, eV": 0.97}]}, "run_times": ["r²SCAN relaxation of the perfect supercell, in our DFT code (96 atoms): 105 s on 16 vCPUs (AMD EPYC).", "r²SCAN single points at the full cutoff, on the fine mesh with a search for lower electronic states, and on the coarse mesh, in our DFT code, 2 runs (95 to 96 atoms): 1,105 to 1,167 s each on 32 vCPUs (AMD EPYC).", "single points in PBEsol, RPBE, optB86b-vdW, in our DFT code, 2 runs (95 to 96 atoms): 333 to 343 s each on 8 vCPUs (AMD EPYC).", "relaxations of a reference crystal or molecule in each functional, in our DFT code, 4 runs (2 to 4 atoms): 8 to 49 s each on 8 vCPUs (AMD EPYC).", "a search for forms and paths with the learned potential PET-MAD-S 1.6, which only proposes structures (95 atoms): 99 s on 8 vCPUs (Intel Xeon).", "a stretch of the search for the lowest path, which is many r²SCAN relaxations and elastic bands, in our DFT code (95 atoms): 373 s on one H100.", "r²SCAN single points at the full cutoff, on the fine mesh with a search for lower electronic states, and on the coarse mesh, in our DFT code, 8 runs (95 to 96 atoms): 50 to 118 s each on one H100.", "single points in PBEsol, RPBE, optB86b-vdW, in our DFT code, 2 runs (95 to 96 atoms): 31 to 131 s each on one H100.", "a search for single sites' forms with the learned potential PET-MAD-S 1.6, which only proposes structures, 2 runs (95 to 96 atoms): 55 to 109 s each on 4 vCPUs (AMD EPYC).", "r²SCAN relaxations of one site, in our DFT code, 2 runs (95 to 96 atoms): 364 to 393 s each on 8 vCPUs (AMD EPYC, AMD EPYC 9755)."]}